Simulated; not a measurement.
{"film": "amorphous In–Zn oxide (In:Zn = 1:1)", "defect": "one added H", "series": "Added H atoms in amorphous In–Zn oxide (In:Zn = 1:1), from site to site", "method": "Plane-wave PAW DFT in our DFT code, at the one k-point (¼, ¼, ¼) and at the film's own fixed lattice. r²SCAN found the structures, with the middle of a smooth cutoff at 330 eV in the searches and then at 540 eV. HSE06, DD-PBE0 and HISS are single points at those structures, at 510 eV. DD-PBE0 has 1/ε∞ = 0.248 of exact exchange, by the film's calculated ε∞, and HISS is a double range-separated hybrid. An even number of electrons was relaxed without spin, and then tested for a lower magnetic state in r²SCAN, but in the hybrids only at saddles with a narrow gap. \"HSE06, relaxed\" is no single point, but has each structure converged again in HSE06. At each charge DFT relaxed starting structures about the site, and for a full shell that stayed there a learned potential proposed more. The lowest form at the site was taken, which needn't be the lowest in the cell. Where hops were searched, it then settled, step by step, into any lower minimum that it reaches with its electrons kept, either over less than 0.2 eV or, if that minimum is no hop away, by a way no higher than its lowest hop. Values are for the settled form unless they say otherwise. H was searched throughout one sphere, of radius 3.5 Å about an O, so its forms lie at different places. At +1 it's a hydroxyl. At −1 it was searched as H⁻ on metal, and separately as a hydroxyl beside two electrons that metals trap within 4.2 Å of the H, and a level takes the lower of those in each method unless it says otherwise. That second search mostly began by drawing two metals together as the O between them made way. It had no learned potential, hops or settling, so how fast its form arises is unknown, and charge 0 wasn't started from it. A formation energy has the Fermi level at the conduction edge, counts O from ½O₂ and H from ½H₂ at rest, and has Kumagai and Oba's correction for a charge's images. A level (q/q′) is the Fermi level at which those charges tie. Levels are counted from the same method's conduction edge in the perfect cell, with its atoms at rest, so a negative one is in the gap and a positive one in the band. That edge is at Γ, from a 2×2×2 mesh. Electrons that spread over more than a quarter of the atoms are the band's, and give no value. Atoms' shares and charges, lengths and harmonic wavenumbers are r²SCAN's. A free energy adds the ideal gas and three modes for each atom that comes or goes, and no other change in the film's vibrations or edges. To see whether the glass itself had relaxed, each full shell's form was undone, with any missing O put back in the best of up to 25 holes. A form one hop away wasn't, and may include such a gain. It's the end of one of the lowest few hops, and others may end lower. In, Ga and Zn count as bonded to O within 2.65, 2.35 and 2.5 Å, and to H within 2.45, 2.2 and 2.25. A bond to O is broken or made if it passes that by 0.15 Å on both sides. Coordinates are in Å from the O, the vacant site, the H or the middle of two H.", "film's_making": "The film is modelled by 7 cubic, periodic and stoichiometric cells of 162 atoms, with no surface and no hydrogen of their own. A learned potential cooled each from a melt, at 10 K/ps from 1,900 to 700 K, at no pressure. 5 more of this film's cells were dropped for beginning to crystallise. r²SCAN relaxed the cells to zero pressure, though a cube keeps a shear stress of about 1 GPa, and aged them: it put a vacancy (neutral, and +2) or a proton at each O, or a hydride beside each metal atom, relaxed, undid that and relaxed again, and kept any form that was over 0.04 eV lower with no O–O or metal–metal bond. A wider search can still find lower ones. A sputtered or ALD film isn't made so, and its structure may differ.", "known_errors": "At 34 sites r²SCAN's search was repeated with twice the effort and another seed. Of their 60 forms, 49 kept their energy within 0.05 eV. Seven came out lower, by up to 0.4 eV (about 30% of r²SCAN's gap), and four higher, by up to 0.75. Forms in five compositions were relaxed again in cells eight times as large, in r²SCAN at the lower cutoff and with no new search. Some bare vacancies then gave their electrons to the band, and fell by 0.4 to 1.5 eV (30% of r²SCAN's gap or more), so the small cell can hold forms that a film wouldn't. They were all three neutral ones whose filled level lay within 0.3 eV of the conduction edge, three of 13 from there to 0.7, and seven of nine at +1 within 0.6, but none of 13 deeper forms. With electrons kept at the defect, 39 levels moved by 0.05 eV (root mean square; 4% of that gap), and 81 formation energies by 0.06, but 20 others, in which more than five atoms move over 0.5 Å, by 0.18 (15%). At the same structures, 16 r²SCAN levels differed in VASP by 0.04 eV, and 40 formation energies by 0.07 (root mean squares; 3 and 5% of the gap). From each method's conduction edge, 29 levels lay on average 0.57 eV higher in r²SCAN than in the RPA with G₀W₀'s edge, and 0.40 higher in HSE06 (19 and 14% of G₀W₀'s gap). DD-PBE0's and HISS's differed from the RPA's by 2 and 5% of it (root mean squares), though their gaps are 17% wider. Those tests were made before the hydroxyl was searched at −1. With about twice the starts its energy stayed within 0.05 eV at 17 of 24 sites, fell at six, by up to 0.3 eV (about 25% of r²SCAN's gap), and rose at one, by 0.4. A site then also starts from the whole cell's other minima, which lowered about one in eight, by a median of 0.3 eV and up to 1.2. Others may be missed by as much. In cells eight times as large, 20 forms with two electrons trapped beside one H were relaxed again too. Five of the nine whose filled level lay over r²SCAN's conduction edge or within 0.3 eV of it gave them to the band, but none of 11 deeper ones. With their electrons kept, their levels moved by 0.05 eV (root mean square; 3% of r²SCAN's gap). With the hydroxyl, 13 r²SCAN levels differed in VASP by 0.02 eV (2% of the gap), and 11 lay on average 0.57 eV over the RPA's, HSE06's 0.36 over, DD-PBE0's 0.04 under and HISS's 0.06 over (19, 12, 1 and 2% of G₀W₀'s gap). The correction for images puts its whole charge at the H, which by a model of two point charges lowers its level by about 0.02 eV.", "lab_check": "We found no measured thermodynamic level or formation energy of this defect in an amorphous film, so those and their trends with composition are unchecked. r²SCAN and HSE06 make H a shallow donor in crystalline ZnO, In₂O₃ and β-Ga₂O₃, as H or muonium is observed to be, while DD-PBE0 and HISS put its (+1/−1) level 0.3 eV under β-Ga₂O₃'s conduction edge. In dense amorphous InGaZnO₄ each method makes the lowest H⁺ stabler than the lowest H⁻ up to the conduction edge, in all eight cells, and in HSE06 no neutral atom was stable at any of 58 sites, as measured carriers and muons imply. A hydroxyl beside two trapped electrons, which was searched after that check, is stabler than the cell's lowest H⁺ at the edge in one of them in DD-PBE0 and HISS, and in none in r²SCAN or HSE06. With no bar set, H⁻'s filled level there (at the 50 or so sites where it stood out from the valence band) was on average 27% shallower in HSE06 than a measured state that grows with H but may be OH's, and 3 to 6% deeper in HISS and DD-PBE0. Five of hydrogen's harmonic wavenumbers in crystalline ZnO and In₂O₃ were 5.3% from measured ones in r²SCAN (root mean square, with the stretches' anharmonicity taken out), which just misses our bar of 5%. HSE06's gap of amorphous InGaZnO₄ is 21% under measured ones, and DD-PBE0's and HISS's are 8 to 9% over.", "cell": {"atoms": "In36 Zn36 O90", "side_Å": 12.81, "film's_density_g/cm³": 6.32}, "site": "cell 7, site 151, an O that was chosen at random, apart from its cell's others", "cell's_gap_eV": {"r²SCAN": 0.79, "HSE06": 1.88, "DD-PBE0": 2.55, "HISS": 2.76, "HSE06, relaxed": 1.96}, "calculated_static_permittivity_in_the_correction": 14.6, "charges": [{"charge": "+1", "starting_structures": "52, of which 4 went to another place or bonding", "hydrogen_is": "a hydroxyl", "hydrogen": [{"nearest_O_Å": 0.98, "next_O_Å": 1.84, "between_those_O_Å": 2.63, "nearest_O's_metals": "Zn at 2.03 Å (4 O), In at 2.22 Å (6 O), In at 2.41 Å (5 O)", "Bader_charge_e": 0.58}], "from_the_chosen_site_Å": 3.38, "film's_change": {"furthest_move": "In by 0.29 Å"}, "atoms_within_3.5_Å_xyz": "H 0.00 0.00 0.00; O -0.23 0.20 0.93; O -0.88 0.00 -1.61; In -2.36 -0.23 -0.11; Zn 0.45 2.11 1.05; In 0.90 -1.17 2.26; O 1.81 0.63 -1.95; Zn 2.66 0.58 -0.28; In 0.84 -1.17 -2.33; O 2.53 -0.94 0.97; Zn 0.29 1.69 -2.46; O -2.60 1.84 0.20; O 1.32 -2.84 -1.10; O 2.41 2.20 1.02; O 0.01 -3.07 1.53; O 0.42 3.40 -0.39; Zn -1.41 3.10 -0.76", "H's_wavenumbers_cm⁻¹": [3448, 992, 815], "formation_energy_eV": {"r²SCAN": -1.25, "HSE06": -1.16, "DD-PBE0": -0.86, "HISS": -0.89, "HSE06, relaxed": -1.14}, "of_which_the_images'_correction_in_r²SCAN_eV": 0.1, "to_add_for_a_free_energy_eV": {"for its H, against 0.05 bar of H₂": {"100 °C": 0.44, "250 °C": 0.57}}}, {"charge": "0", "searched_without": "any start from the hydroxyl beside trapped electrons, which with one electron may be a form too, and the lowest", "starting_structures": "2, of which 1 gave electrons to the conduction band", "hydrogen_is": "H on metal", "hydrogen": [{"nearest_O_Å": 2.199, "its_metals": "Zn at 1.63 Å (3 O), Zn at 1.87 Å (4 O), In at 2.42 Å (5 O)", "Bader_charge_e": -0.28}], "from_the_chosen_site_Å": 0.83, "film's_change": {"furthest_move": "O by 1.48 Å", "move_over_0.5_Å": "1 O and 1 Zn", "bonds_broken": "1 In–O and 1 Zn–O", "bonds_made": "2 In–O"}, "formation_energy_eV": {"r²SCAN": 1.74, "HSE06": 2.28, "DD-PBE0": 2.29, "HISS": 2.48}}, {"charge": "−1", "searched_as": "H⁻ on metal", "starting_structures": "45, of which 13 gave electrons to the conduction band and 2 went to another place or bonding", "hydrogen_is": "H on metal", "hydrogen": [{"nearest_O_Å": 2.381, "its_metals": "Zn at 1.60 Å (3 O), In at 2.02 Å (5 O)", "Bader_charge_e": -0.45}], "from_the_chosen_site_Å": 0.8, "film's_change": {"furthest_move": "O by 1.61 Å", "move_over_0.5_Å": "1 O and 1 Zn", "bonds_broken": "1 In–O and 1 Zn–O", "bonds_made": "2 In–O"}, "atoms_within_3.5_Å_xyz": "H 0.00 0.00 0.00; Zn -0.10 -1.33 -0.90; In 0.80 -0.16 1.85; O -0.90 1.14 1.89; Zn -2.28 0.32 0.63; Zn 2.38 0.33 -1.17; O 2.45 0.86 0.72; O -0.21 -2.81 0.39; O 1.81 -1.50 -1.64; O -2.26 1.78 -0.65; O -0.85 -1.18 -2.63; Zn -0.24 2.80 1.24; O 2.28 -1.64 1.67; O -2.96 -1.48 0.52; O -0.94 -1.38 2.97; Zn 2.26 -2.57 -0.05", "H's_wavenumbers_cm⁻¹": [1694, 783, 551], "highest_filled_Kohn–Sham_level_with_over_8%_on_H,_where_near_or_over_the_valence_edge_eV": {"r²SCAN": -0.62, "HSE06": -1.61, "DD-PBE0": -2.27, "HISS": -2.41, "HSE06, relaxed": -1.67}, "formation_energy_eV": {"r²SCAN": 1.04, "HSE06": 0.93, "DD-PBE0": 0.63, "HISS": 0.5, "HSE06, relaxed": 0.88}, "of_which_the_images'_correction_in_r²SCAN_eV": 0.09, "to_add_for_a_free_energy_eV": {"for its H, against 0.05 bar of H₂": {"100 °C": 0.3}}}, {"charge": "−1", "searched_as": "a hydroxyl beside two trapped electrons", "starting_structures": "96, of which 60 gave electrons to the conduction band, 3 went to another place or bonding and 2 trapped their charge elsewhere in the film", "hydrogen_is": "a hydroxyl", "hydrogen": [{"nearest_O_Å": 0.991, "next_O_Å": 1.66, "between_those_O_Å": 2.65, "nearest_O's_metals": "Zn at 1.98 Å (3 O), In at 2.30 Å (6 O), Zn at 2.40 Å (5 O)", "Bader_charge_e": 0.6}], "trapped_electrons": {"of_the_highest_filled_level": "Zn with 3 O has 15% (and gains 0.38 e), In with 4 O has 13% (and gains 0.52 e)", "closest_of_those_metals": "Zn–In at 2.61 Å, against 3.17 in the perfect film"}, "from_the_chosen_site_Å": 1.63, "film's_change": {"furthest_move": "O by 2.26 Å", "move_over_0.5_Å": "2 O and 2 Zn", "bonds_broken": "2 In–O and 2 Zn–O", "bonds_made": "3 In–O"}, "atoms_within_3.5_Å_xyz": "H 0.00 0.00 0.00; O 0.82 -0.44 -0.35; O -1.45 0.76 0.31; Zn -1.54 -0.80 1.51; In 1.08 1.30 -1.84; Zn 0.64 -2.40 -0.42; O 0.05 -0.07 2.54; O 1.06 2.46 -0.01; Zn 0.70 1.68 2.05; In -1.05 2.84 0.02; O -0.20 0.10 -3.08; Zn -1.62 -1.25 -2.33; Zn -3.18 0.36 -0.37; Zn 3.20 -0.72 -0.36; In 1.72 -1.29 2.74", "H's_wavenumbers_cm⁻¹": [3142, 1199, 784], "trapped_electrons'_Kohn–Sham_level_eV": {"r²SCAN": 0.36, "HSE06": -0.02, "DD-PBE0": -0.62, "HISS": -0.35, "HSE06, relaxed": -0.24}, "formation_energy_eV": {"r²SCAN": 0.77, "HSE06": 0.69, "DD-PBE0": 0.41, "HISS": 0.52, "HSE06, relaxed": 0.62}, "of_which_the_images'_correction_in_r²SCAN_eV": 0.07, "to_add_for_a_free_energy_eV": {"for its H, against 0.05 bar of H₂": {"100 °C": 0.43}}, "relaxed_at_+1,_in_r²SCAN_at_the_lower_cutoff": {"over_the_form_given_at_+1_eV": 0.61, "film's_furthest_atom_from_its_first_place_Å": 1.3}}], "level_(+1/−1)_from_the_conduction_edge_eV": {"r²SCAN": 1.01, "HSE06": 0.92, "DD-PBE0": 0.64, "HISS": 0.7, "HSE06, relaxed": 0.88}, "that_level_with_each_form_at_−1_eV": {"searched as H⁻ on metal": {"r²SCAN": 1.15, "HSE06": 1.04, "DD-PBE0": 0.75, "HISS": 0.7, "HSE06, relaxed": 1.01}, "searched as a hydroxyl beside two trapped electrons": {"r²SCAN": 1.01, "HSE06": 0.92, "DD-PBE0": 0.64, "HISS": 0.71, "HSE06, relaxed": 0.88}}, "stable_charge_at_the_conduction_edge,_before_any_hop": {"r²SCAN": "+1", "HSE06": "+1", "DD-PBE0": "+1", "HISS": "+1", "HSE06, relaxed": "+1"}, "those_methods_agree_on_it": true, "notes": ["At charge 0, in relaxed HSE06, the electrons lie in the conduction band, so there is no value.", "At charge 0, the program warns of gap_may_close in relaxed HSE06.", "At charge 0, relaxing in HSE06 led to another structure, with a move of 1.2 Å, so that has no value.", "In the first form at −1, the film doesn't go back once the defect is undone, but in r²SCAN stays 0.18 eV over where it began.", "In the second form at −1, in r²SCAN, HSE06 and relaxed HSE06, the highest filled level lies over the conduction edge or within 0.3 eV of it, so in a larger cell the band may take its electrons.", "In the second form at −1, the film doesn't go back once the defect is undone, but in r²SCAN stays 0.64 eV over where it began."], "note_on_the_runs": "A run of rough relaxations has up to four, with the time of all and the steps of the longest.", "run_times": ["rough r²SCAN relaxations of a search, in our DFT code, 30 runs (162 to 163 atoms): 57 to 475 s each on 8 vCPUs (AMD EPYC).", "relaxations with a learned potential, and not DFT, 2 runs (163 atoms): 7 s each on one shared H100.", "r²SCAN relaxation and single point, in our DFT code, 6 runs (162 to 163 atoms): 178 to 807 s each on 8 vCPUs (AMD EPYC, Intel Xeon).", "single points in HSE06, DD-PBE0, HISS, with the search for lower states, in our DFT code, 4 runs (162 to 163 atoms): 44 to 169 s each on one H200.", "HSE06 relaxation and single point, in our DFT code, 4 runs (162 to 163 atoms): 21 to 61 s each on one H200.", "r²SCAN force constants by finite differences, in our DFT code, 3 runs (163 atoms): 252 to 733 s each on 8 vCPUs (AMD EPYC, Intel Xeon).", "the molecule H₂ in each method, in our DFT code (2 atoms): 56 s on one H200.", "rough r²SCAN relaxations of a search, in our DFT code, 26 runs (162 to 163 atoms): 257 to 1,950 s each on 4 vCPUs (AMD EPYC, Intel Xeon).", "single points in HSE06, DD-PBE0, HISS, with the search for lower states, in our DFT code (163 atoms): 40 s on one H100.", "HSE06 relaxation and single point, in our DFT code (163 atoms): 26 s on one H100.", "rough r²SCAN relaxations of a search, in our DFT code (162 atoms): 11 s on one H200.", "r²SCAN relaxation and single point, in our DFT code (162 atoms): 11 s on one H200.", "single points in r²SCAN, HSE06, DD-PBE0, HISS, with the search for lower states, in our DFT code (162 atoms): 129 s on one H200.", "single points in HSE06, with the search for lower states, in our DFT code (162 atoms): 36 s on one H200."]}